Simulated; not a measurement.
{"formula": "Yb2Ru2O7", "space_group": "Fd-3m", "property": "relaxed structure and formation energy", "method": {"name": "r²SCAN", "program": "our DFT code", "known_error": "On oxides and halides in our tests, it missed measured formation enthalpies by 0.07 eV per atom and volumes by 1% on average."}, "notes": ["A learned potential took the relaxation's first steps, and DFT finished it. No distortion of lower symmetry was looked for, except any that an order of spins or orbitals brings, so the crystal may be unstable against one.", "The values with spin–orbit coupling rest on a further run, with no atom moved and the spins started along c. All the others leave it out. In our tests on six compounds, our DFT code and VASP differed by 0.01 eV per atom on average in the coupling's effect on the formation energy.", "The hull is built from a list of measured and predicted phases of these elements, in the same method. Most of those were relaxed by a learned potential and then loosely by DFT, which in a few left the potential's cell as it was.", "In our tests the cohesive energies of 22 transition metals missed by 0.4 eV per atom on average, and a compound carries its elements' errors in proportion.", "A label such as O1 counts that element's sites, in the structure's order.", "The formation energy is relative to fcc Yb, hcp Ru and O₂ molecules.", "Our list of phases has no other structure of this formula, so none was compared.", "r²SCAN binds trivalent Yb too weakly, by about 0.6 eV for each Yb atom beyond its usual error, and divalent YbCl₂ by 0.4, in our tests against measurement. It also puts Yb's filled 4f levels too high, which narrows the gap of a compound of divalent Yb or closes it.", "The magnetic orders were compared without spin–orbit coupling, which is strong on Ru, and can change which is lowest.", "r²SCAN can give a metal moments that are too large, or that the real one lacks, and can choose the wrong order."], "caution": "Some of these results are doubtful; see the notes after them.", "values": {"formation_energy_eV_per_atom": -2.269, "energy_above_hull_meV_per_atom": 0, "cohesive_energy_eV_per_atom": 5.59, "band_gap_eV": 0.0, "states_at_fermi_level_per_eV_per_atom": null, "unenhanced_sommerfeld_coefficient_mJ_per_K2_per_mol_of_atoms": null, "density_g_per_cm3": 8.55, "volume_Å3_per_atom": 11.65, "magnetic_order": "antiferromagnetic", "kind_of_order_is_decided_in_this_method": false, "net_moment_μB_per_formula_unit": 0.0, "formation_energy_with_spin_orbit_eV_per_atom": -2.288, "band_gap_with_spin_orbit_eV": 0.0, "states_at_fermi_level_with_spin_orbit_per_eV_per_atom": null, "dimensions_of_bonding": 3, "is_polar": false, "nearest_neighbours_Å": {"Ru–O": 1.98, "Yb–O": 2.18}, "neighbours": {"Yb": "8 O (2 at 2.18 and 6 at 2.43 Å)", "Ru": "6 O at 1.98 Å [RuO₆ octahedron, angles 81 to 99°]", "O1": "4 Yb at 2.18 Å", "O2": "2 Ru at 1.98 Å (128° apart) and 2 Yb at 2.43 Å"}, "shortest_distances_of_other_pairs_Å": {"Yb–Yb": 3.57, "Yb–Ru": 3.57, "Ru–Ru": 3.57}, "lowest_mixture_of_other_formulas": [{"formula": "Yb5Ru2O12", "space_group": "C2/m", "share_of_atoms": 0.691, "formation_energy_eV_per_atom": -2.72, "structure_is_by_analogy": true}, {"formula": "RuO2", "space_group": "P4_2/mnm", "share_of_atoms": 0.3, "formation_energy_eV_per_atom": -1.193, "structure_is_from": "the Materials Project"}, {"formula": "Ru", "share_of_atoms": 0.009}], "energy_above_that_mixture_meV_per_atom": -32}, "structure": {"origin_choice": 2, "cell": {"a": 10.084}, "sites": [["Yb", "16c", 0, 0, 0], ["Ru", "16d", 0.5, 0.5, 0.5], ["O", "8a", 0.125, 0.125, 0.125], ["O", "48f", 0.4139, 0.125, 0.125]], "relaxed_in": "r²SCAN", "before_relaxation": {"source": "a calculated one from the Materials Project", "space_group": "Fd-3m", "origin_choice": 2, "cell": {"a": 10.201}, "sites": [["Yb", "16c", 0, 0, 0], ["Ru", "16d", 0.5, 0.5, 0.5], ["O", "8a", 0.125, 0.125, 0.125], ["O", "48f", 0.4285, 0.125, 0.125]]}}, "measured": ["The measured magnetic order is antiferromagnetic, in a Γ5 pattern of both Ru and Yb, at 1.4 K, by neutron diffraction, on a powder (Ruiz Bustos et al., Journal of Alloys and Compounds, 2024).", "The measured ordered moment of its Ru atoms is 1.3 μB, at 40 K, by neutron diffraction, on a powder (Ruiz Bustos et al., Journal of Alloys and Compounds, 2024).", "The measured ordered moment of its Yb atoms is 2.03 μB, at 1.4 K, by neutron diffraction, on a powder (Ruiz Bustos et al., Journal of Alloys and Compounds, 2024). In Yb the orbital moment adds to the spin and is the larger, so the measured moment can't be compared with a calculated spin, and any nearness of the two is chance.", "The measured Néel temperature of its Ru atoms is 83.5 K, by muon spin relaxation, on a powder (Ruiz Bustos et al., Journal of Alloys and Compounds, 2024).", "A real order can be non-collinear, or repeat over a longer distance than any of the few arrangements that are calculated.", "An ordered moment that is measured by neutrons includes the orbital part, and in an antiferromagnet is lowered by zero-point fluctuations of the spins, while a calculated one is the spin within a sphere."], "notes_on_the_results": {"notes": ["Through its 8 O, Yb shares edges with 6 Yb and 6 Ru. Through its 6 O, Ru shares edges with 6 Yb, and corners with 6 Ru (Ru–O–Ru 128°).", "The relaxed crystal is itself among the listed phases, one from the Materials Project, and the Materials Project or the COD lists a sample in its space group.", "The magnetic order is undecided, since the lowest states are too close to rank with confidence.", "The magnetic order is in doubt, since the runs that ranked the orders may have filled the orbitals differently.", "In its magnetic order, a distortion shifts atoms by up to 0.02 Å, which is averaged out in the structure that is given. Before that averaging, Yb has 8 O (2 at 2.18, 2 at 2.42 and 4 at 2.44 Å).", "With an open 4f shell on Yb, the crystal may really have a gap: in our tests r²SCAN left none in NaYbS₂, to which HSE06 gave 2.2 eV.", "Spin–orbit coupling's changes are from two runs, with it and without it. The run without it is a repeat with damped mixing, since a first one ended in another state. The run without it has the ground state's energy to within 3 meV per atom, and no repeat with it ended clearly lower, though a few starts can't rule out a lower state.", "No value is given for the states at the Fermi level or the Sommerfeld coefficient, since the states vary too steeply with energy there for an average to describe them."]}, "run_times": {"relaxation_and_ground_state": ["Our DFT code, r²SCAN single point, 12 runs (22 atoms): from 16 s (5×5×5 k-mesh, light settings) to 24 min (4×4×4 k-mesh, spin-polarised, light settings) on 4 vCPUs (AMD EPYC), summing to 61 min.", "Our DFT code, r²SCAN single point, 33 runs (spin-polarised): from 53 s to 23 min (both of those: 22 atoms, 7×7×7 k-mesh) on 16 vCPUs (AMD EPYC), summing to 4.4 h.", "Our DFT code, r²SCAN relaxation, 5 runs (22 atoms, spin-polarised): from 2.9 min to 17 min (both of those: 6×6×6 k-mesh, 6 steps) on 16 vCPUs (AMD EPYC), summing to 50 min.", "Our DFT code, r²SCAN relaxation (22 atoms, 7×7×7 k-mesh, spin-polarised, 2 steps): 11 min on 32 vCPUs (AMD EPYC).", "Our DFT code, r²SCAN single point, with its SCF unconverged, 2 runs (22 atoms, spin-polarised, light settings): 86 s (4×4×4 k-mesh) and 87 s (5×5×5 k-mesh) on 16 vCPUs (AMD EPYC).", "Our DFT code, r²SCAN relaxation, with its SCF unconverged, 3 runs (22 atoms, spin-polarised): from 2.6 min (6×6×6 k-mesh) to 3.4 min (7×7×7 k-mesh) on 16 vCPUs (AMD EPYC), summing to 8.9 min.", "Our DFT code, r²SCAN single point with band energies, 3 runs (22 atoms, 7×7×7 k-mesh, bands at 153 k-points, spin-polarised): 23 to 40 min each on 16 vCPUs (AMD EPYC), summing to 90 min.", "Our DFT code, r²SCAN single point with band energies (22 atoms, 7×7×7 k-mesh, bands at 153 k-points, spin-polarised): 8.8 min on 32 vCPUs (AMD EPYC).", "Our DFT code, r²SCAN single point with density of states, 2 runs (22 atoms, 75 k-points, 600-point k-mesh for the density of states, spin-polarised): 4.4 to 6.4 min each on 16 vCPUs.", "Our DFT code, r²SCAN+SOC single point with density of states, 3 runs (22 atoms, 75 k-points, 600-point k-mesh for the density of states): 11 to 46 min each on 16 vCPUs, summing to 76 min.", "Our DFT code, r²SCAN single point with density of states, with its SCF unconverged (22 atoms, 75 k-points, 600-point k-mesh for the density of states, spin-polarised): 3.1 min on 4 vCPUs (Intel Xeon).", "Together these used 149 vCPU-hours."]}}